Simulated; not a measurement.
{"formula": "Ag10Si3S11", "space_group": "P-1", "property": "point defect", "of": {"defect": "Sr on Ag's site", "site": ["Ag", "2i", 0.3916, 0.9674, 0.2989]}, "method": {"name": "r²SCAN supercell at one k-point, searched from several starting structures in PBEsol, corrected for its size, and set against HSE06's band edges", "program": "VASP 6.6.1, with our DFT code for the band edges and the permittivity, and pydefect 0.10.1 for the correction"}, "notes": ["Only the nearest neighbours are listed, so longer bonds may be left out.", "The remaining notes are on the crystal's structure and ground state.", "r²SCAN puts Cu's and Ag's filled d levels too high, so such a compound's gap is typically 0.6 to 1.1 eV too narrow, and can close."], "caution": "Some of these results are doubtful; see the notes after them.", "structure": {"cell": {"a": 6.433, "b": 12.389, "c": 13.569, "alpha": 68.7, "beta": 80.06, "gamma": 79.15}, "sites": [["Ag", "2i", 0.0087, 0.2668, 0.3129], ["Ag", "2i", 0.0588, 0.687, 0.4706], ["Ag", "2i", 0.1143, 0.9625, 0.6534], ["Ag", "2i", 0.2051, 0.5852, 0.0357], ["Ag", "2i", 0.2349, 0.4007, 0.8316], ["Ag", "2i", 0.2864, 0.8375, 0.1225], ["Ag", "2i", 0.2851, 0.3615, 0.6297], ["Ag", "2i", 0.3278, 0.0234, 0.9009], ["Ag", "2i", 0.3916, 0.9674, 0.2989], ["Ag", "2i", 0.3367, 0.7308, 0.8108], ["Si", "2i", 0.1938, 0.1793, 0.0639], ["Si", "2i", 0.3024, 0.5137, 0.3021], ["Si", "2i", 0.4845, 0.2094, 0.4604], ["S", "2i", 0.0168, 0.5258, 0.6647], ["S", "2i", 0.0312, 0.3285, 0.1049], ["S", "2i", 0.1053, 0.0175, 0.1782], ["S", "2i", 0.1111, 0.2021, 0.911], ["S", "2i", 0.1945, 0.8639, 0.5141], ["S", "2i", 0.285, 0.1564, 0.609], ["S", "2i", 0.3232, 0.6796, 0.3084], ["S", "2i", 0.3954, 0.1718, 0.3365], ["S", "2i", 0.4704, 0.4962, 0.1577], ["S", "2i", 0.4705, 0.8186, 0.9456], ["S", "2i", 0.4819, 0.3963, 0.4295]], "relaxed_in": "r²SCAN", "starting_structure": "a calculated one from the Materials Project"}, "values": {"host_band_gap_eV": 2.01, "stable_charges": [1, 0], "further_charges_may_be_stable": true, "transition_levels": [{"charges": "+1/0", "above_valence_band_eV": 1.99, "below_conduction_band_eV": 0.02, "kind": "shallow donor"}], "formation_energy_with_fermi_level_at_valence_band_top_eV": {"+1": 0.09, "0": 2.08}, "formation_energy_with_fermi_level_in_mid_gap_eV": 1.1, "growth_for_these_energies": {"favours_the_defect": "most", "chemical_potentials_from_elements_at_0_K_eV": {"Sr": -4.79, "Ag": 0.0}, "in_equilibrium_with": ["elemental Ag", "solid SiS₂ from the Materials Project", "solid SrAg₂SiS₄ from Alexandria"]}}, "ground_state": {"method": "r²SCAN", "program": "our DFT code", "energy_above_hull_meV_per_atom": 0, "magnetic_order": "none"}, "notes_on_the_results": {"notes": ["Charges from +1 to −1 were calculated, in a supercell of 96 atoms whose images lie 12.8 Å apart. There, at one mean-value k-point, away from Γ, VASP relaxed twelve defect structures with PBEsol, and then, with r²SCAN, the best at each charge that the defect held. A relaxation stops, often at its first step in the second functional, once it is predicted to gain under 4 meV more in the first or 8 meV in the second, and that gain is counted. One that runs out of steps may have up to 50 meV left. The size correction (after Kumagai and Oba) uses a static permittivity of 11.3 to 14.7 by axis. Of three sites it is on the one that is lowest at a charge of +1, by 0.02 and 0.34 eV in PBEsol. Its other charges were started only there, and on another site its levels may differ. Of the ten sites that Ag has, only three were calculated.", "Aligned by the mean electrostatic potential, HSE06's valence-band top lies 0.48 eV below r²SCAN's, and its conduction-band bottom 0.15 eV above r²SCAN's, whose gap is 1.38 eV with the supercell's settings. Unless it is said below, a deep level stays put while those edges move, so its depth changes by that edge's shift.", "The level (+1/0) is shallow: no deeper state of its electron was found by a search that began in PBEsol, and a hydrogen-like model with a calculated band mass of 0.3 free-electron masses binds it by roughly 0.025 eV.", "At a charge of +1, it has 5 S at 2.87 to 3.16 Å and 1 Ag at 3.30 Å, where Ag had 4 S at 2.52 to 2.90 Å and 1 Ag at 2.96 Å.", "At a charge of −1 the extra electrons spread widely from each of the search's usual starting structures that settled in PBEsol, whose conduction band lies too low. So four distorted starting structures were relaxed again at a k-point where that band lies 0.39 eV higher. None gave a settled structure with those electrons localised in the gap. A DX centre isn't ruled out.", "The remaining notes are on the crystal's structure and ground state.", "The crystal's relaxation moved far from the starting structure."], "on_the_method": {"known_error": "Twenty donors' levels were 0.15 eV from measured ones on average, but the seven deeper than 0.1 eV were 0.4 off and the worst 1.4; formation energies were 0.5 eV off for Schottky and Frenkel pairs, nearly all in halides, and a like calculation of neutral oxygen vacancies was 0.8 eV off."}}, "run_times": {"this_property": ["Our DFT code, r²SCAN single point (48 atoms, 12 k-points): 7 s on 16 vCPUs (AMD EPYC).", "Our DFT code, HSE06 single point with band energies (48 atoms, 6 k-points, bands at 1 k-point): 4.8 min on 32 vCPUs (Intel Xeon).", "Our DFT code, r²SCAN single point with band energies (48 atoms, 30 k-points, bands at 4 k-points): 61 s on 16 vCPUs (Intel Xeon).", "Our DFT code, r²SCAN DFPT Γ-point phonons, permittivity and Born charges with their ground state (48 atoms, 24 k-points, further k-points of its own for the field's response): 38 min on 16 vCPUs (Intel Xeon).", "Our DFT code, r²SCAN DFPT Γ-point phonons with their ground state (48 atoms, 72 k-points): 70 min on 16 vCPUs (Intel Xeon).", "pydefect, finite-size charge corrections, 11 runs: 2 to 4 s each on 4 vCPUs, summing to 27 s.", "Its runs, timed or not, include those on the perfect crystal, and any on an element, but not those behind its hull of competing phases."]}}